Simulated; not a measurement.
{"formula": "Bi2NiSnO6", "space_group": "P2_1/c", "property": "effective masses", "method": {"name": "r²SCAN+U without spin–orbit coupling or phonons, as the bare bands' conductivity masses, averaged over each edge's carriers at 300 K", "program": "The DFT code and BoltzTraP2 26.3.1", "known_error": "We have no test on magnets, whose masses depend strongly on the functional and the U."}, "notes": ["A carrier's mass is the harmonic mean over directions.", "The distance to the next band is the least at one k-point, among the states within 0.1 eV of the edge.", "Spin–orbit coupling on its heavy atoms can change the masses markedly.", "The moments are held in their order, which a real crystal may have lost at 300 K. Another order, even of nearly the same energy, can halve or double a heavy mass.", "These masses can depend strongly on the U, and with the same U two codes differed by a quarter in one of our tests. Real carriers in such a crystal may hop as small polarons, which are left out.", "Coordinates of k are in the reciprocal axes of the conventional cell.", "The remaining notes are on the crystal's structure and ground state.", "In our tests on oxides of divalent Mn or Ni, the gap in r²SCAN with a U was mostly too narrow, by up to 1.8 eV.", "With spin–orbit coupling a gap in r²SCAN+U is usually too narrow, so it needn't be nearer the real one than the gap without.", "r²SCAN+U can choose the wrong magnetic order, or give one to a crystal that really has none."], "structure": {"cell": {"a": 5.491, "b": 5.839, "c": 9.589, "beta": 124.41}, "sites": [["Bi", "4e", 0.2409, 0.0483, 0.7507], ["Ni", "2a", 0, 0, 0], ["Sn", "2d", 0.5, 0, 0.5], ["O", "4e", 0.1365, 0.1863, 0.4514], ["O", "4e", 0.2707, 0.6953, 0.4495], ["O", "4e", 0.3621, 0.0346, 0.25]], "relaxed_in": "r²SCAN+U (U = 2.4 eV on Ni)", "starting_structure": "a calculated one from the Alexandria database"}, "values": {"electron_mass_mₑ": 1.7, "electron_masses_by_direction_mₑ": {"along b": 1.1, "at 16° from a": 2.1, "at 16° from the normal to the ab plane": 2.9}, "electron_density_of_states_mass_mₑ": 2.1, "effective_density_of_conduction_states_at_300_K_per_cm3": 7.7e+19, "conduction_bottom_at": "zone-boundary point k = (0.5, 0.5, −0.5)", "distance_to_the_next_conduction_band_of_its_spin_eV": 0.35, "hole_mass_mₑ": 2.7, "hole_masses_by_direction_mₑ": {"at 25° from the normal to the bc plane": 1.7, "along b": 3.5, "at 5° from [10−1]": 4.2}, "hole_density_of_states_mass_mₑ": 5.3, "effective_density_of_valence_states_at_300_K_per_cm3": 3.1e+20, "valence_top_at": "near k = (0.15, 0.5, −0.22)", "distance_to_the_next_valence_band_of_its_spin_eV": 0.0}, "ground_state": {"method": "r²SCAN+U", "program": "dft", "energy_above_hull_meV_per_atom": 61, "magnetic_order": "antiferromagnetic"}, "run_times": {"this_property": ["r²SCAN+U single point with band energies, 6 runs (20 atoms, 150 k-points, spin-polarised): from 29 s (bands at 1 k-point) to 78 s (bands at 320 k-points) on 16 vCPUs (AMD EPYC), summing to 5.3 min.", "BoltzTraP2, band interpolation and Boltzmann transport (20 atoms, 12 bands, 615 irreducible k-points): 10 s on 4 vCPUs (AMD EPYC).", "Together these used 85 vCPU-minutes."]}}